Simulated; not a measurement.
{"formula": "Ca3Zr2O7", "space_group": "Cmcm", "property": "surface energy and band edges", "of": {"face": "(5 1 1)", "termination": "5 O, with 2 O at 0.73 Å beneath it as cut"}, "method": {"name": "r²SCAN on a slab, with HSE06 for the band edges that are marked so", "program": "dft", "known_error": "In our tests on ten faces, ionisation energies were on average 0.4 eV off in HSE06 and 0.8 in r²SCAN, and up to 1.1 and 1.7 too low (MgO), and seven faces' affinities 0.3 and 0.4 eV off on average, and up to 0.9 and 1.2; the surface energy is untested."}, "notes": ["The band edges are the crystal's own, and leave out the face's states in the gap.", "The slab is bare and stoichiometric. A learned potential (PET-OMat) chose its cut and starting positions, from which r²SCAN relaxed it, with its middle held. A reconstruction may have been missed.", "The remaining notes are on the crystal's structure and ground state.", "The gap in r²SCAN is typically 20 to 30% too narrow, by our tests."], "caution": "Some of these results are doubtful; see the notes after them.", "values": {"surface_energy_J_per_m2": null, "ionisation_energy_eV": 6.1, "electron_affinity_eV": 2.04, "ionisation_energy_hse06_eV": 6.74, "electron_affinity_hse06_eV": 1.7, "gap_at_face_eV": 3.14, "filled_surface_states_above_valence_top_eV": 0.92, "tensile_surface_stress_averaged_over_directions_N_per_m": 0.6, "outer_atoms_move_out_from_slab_middle_A": {"O": {"least": -0.44, "greatest": -0.15}}}, "structure": {"cell": {"a": 19.847, "b": 5.753, "c": 5.738}, "sites": [["Ca", "4c", 0, 0.2217, 0.25], ["Ca", "8g", 0.1923, 0.2435, 0.25], ["Zr", "8g", 0.1014, 0.745, 0.25], ["O", "4c", 0, 0.6296, 0.25], ["O", "8e", 0.0763, 0, 0], ["O", "8e", 0.3726, 0, 0], ["O", "8g", 0.2008, 0.8529, 0.25]], "relaxed_in": "r²SCAN", "starting_structure": "a calculated one from the Materials Project", "slab": {"atoms": 144, "thickness_A": 17.0, "surface_cell": {"a": 8.13, "b": 14.35, "gamma": 81.8}}}, "ground_state": {"method": "r²SCAN", "program": "dft", "energy_above_hull_meV_per_atom": 61, "magnetic_order": "none"}, "notes_on_the_results": {"notes": ["Relaxed in a learned potential, the crystal would itself distort in this face's cell. That may have lowered the surface energy by up to 0.19 J/m², so it isn't given as a value. The slab's free planes may have distorted too, so its other values are less sure.", "Relaxing forms new Ca–O bonds of 2.19 Å in place of severed ones.", "The cut breaks 8.7 Ca–O (2.21 to 2.93 Å) and 6.9 Zr–O (2.07 to 2.12 Å) bonds per nm², besides 6.9 Ca–O (2.99 to 3.05 Å) contacts, for the two new faces together.", "The remaining notes are on the crystal's structure and ground state.", "Another structure of this formula, one built by analogy in space group Cmc2_1, lies 37 meV per atom below the crystal."]}, "run_times": {"this_property": ["The learned potential PET-OMat, first guess at the structure, which DFT may not use (24 atoms): 9 s on 4 vCPUs (Intel Xeon).", "The learned potential PET-OMat, screening and relaxations of candidate slabs, 5 runs: from 85 s (at most 128 atoms, 1 face) to 11 min (at most 128 atoms, 12 faces) on 16 vCPUs, summing to 24 min.", "r²SCAN relaxation in a fixed cell, 6 runs (cell with vacuum): from 19 s (48 atoms, 6 k-points, 6 steps) to 2.4 min (144 atoms, 4 k-points, 9 steps) on 16 vCPUs (AMD EPYC), summing to 6.1 min.", "r²SCAN single point, 9 runs (cell with vacuum): from 11 s (48 atoms, 6 k-points) to 95 s (144 atoms, 6 k-points) on 16 vCPUs (AMD EPYC), summing to 5.0 min.", "r²SCAN single point (24 atoms, 40 k-points): 14 s on 4 vCPUs (AMD EPYC).", "r²SCAN single point (24 atoms, 54 k-points): 17 s on 16 vCPUs (AMD EPYC).", "r²SCAN single point (24 atoms, 42 k-points): 16 s on 4 vCPUs (Intel Xeon 6975P-C).", "r²SCAN single point with band energies, 3 runs (cell with vacuum): from 61 s (72 atoms, 8 k-points, bands at 18 k-points) to 3.0 min (144 atoms, 6 k-points, bands at 17 k-points) on 16 vCPUs, summing to 6.8 min.", "r²SCAN single point with band energies, 2 runs (24 atoms, bands at 1 k-point): 8 s (20 k-points) and 8 s (24 k-points) on 4 vCPUs (AMD EPYC).", "HSE06 single point with band energies (24 atoms, 20 k-points, bands at 1 k-point): 20 s on 16 vCPUs (AMD EPYC).", "HSE06 single point, 3 runs (cell with vacuum): from 62 s (48 atoms, 6 k-points) to 2.1 min (72 atoms, 4 k-points) on 16 vCPUs (AMD EPYC), summing to 4.8 min.", "Together these used 13 vCPU-hours.", "These runs were for 3 cuts of its faces together."]}}